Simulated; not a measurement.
{"formula": "Ba3CuNb2O9", "space_group": "C2/m", "property": "infrared spectrum", "method": {"name": "r²SCAN, from the harmonic vibrations at Γ and the Born charges, with those charges from Berry phases, and with the electronic permittivity in HSE06", "program": "dft", "known_error": "In our tests of r²SCAN on 200 measured infrared and Raman lines of 41 crystals, half of the frequencies were within 1.6% and nine in ten within 7%, soft ones worst, but no intensity was compared with a measurement; none of those tests was on a magnet."}, "notes": ["In our tests HSE06's electronic permittivity was 5% below the measured one in MnO, and 7 to 25% below PBEsol+U's in four oxides.", "By symmetry, the optical modes are 9Ag + 6Bg, seen in Raman spectra alone; and 11Au + 16Bu, seen in infrared spectra alone.", "Only a few kinds of bond are examined in naming a mode's motion, so it may also stretch others.", "The lines are at their harmonic, transverse frequencies. Stability away from Γ wasn't calculated. Intensities are areas, averaged over directions and for a mole of the formula as it's written. A relative one has the largest as 100, and is null where symmetry forbids the line. Brackets give the direction of the field that is absorbed. Only the main shares of the kinetic energy are given.", "The remaining notes are on the crystal's structure and ground state.", "r²SCAN can choose the wrong magnetic order, or give one to a crystal that really has none."], "caution": "The crystal's structure or ground state is in some doubt; see the notes after the results.", "values": {"infrared_active_lines": 27, "strongest_line_cm-1": 200, "its_intensity_km_per_mol": 3604, "total_intensity_km_per_mol": 20214, "highest_polar_longitudinal_frequency_cm-1": 789, "lines": [{"frequency_cm-1": 94, "symmetry": "Bu (⊥ b)", "relative_intensity": 0, "raman_active": false, "kinetic_energy": "Ba 87%"}, {"frequency_cm-1": 95, "symmetry": "Ag", "relative_intensity": null, "raman_active": true, "kinetic_energy": "Ba 93%"}, {"frequency_cm-1": 96, "symmetry": "Bg", "relative_intensity": null, "raman_active": true, "kinetic_energy": "Ba 91%"}, {"frequency_cm-1": 105, "symmetry": "Au (∥ b)", "relative_intensity": 1, "raman_active": false, "kinetic_energy": "Ba 81%"}, {"frequency_cm-1": 107, "symmetry": "Ag", "relative_intensity": null, "raman_active": true, "kinetic_energy": "Ba 92%"}, {"frequency_cm-1": 110, "symmetry": "Bu (⊥ b)", "relative_intensity": 3, "raman_active": false, "kinetic_energy": "Ba 84%"}, {"frequency_cm-1": 120, "symmetry": "Au (∥ b)", "relative_intensity": 35, "raman_active": false, "kinetic_energy": "O 43%, Cu 42%"}, {"frequency_cm-1": 129, "symmetry": "Bu (⊥ b)", "relative_intensity": 1, "raman_active": false, "kinetic_energy": "Cu 50%, Ba 29%"}, {"frequency_cm-1": 135, "symmetry": "Au (∥ b)", "relative_intensity": 24, "raman_active": false, "kinetic_energy": "Ba 47%, O 32%"}, {"frequency_cm-1": 137, "symmetry": "Bu (⊥ b)", "relative_intensity": 15, "raman_active": false, "kinetic_energy": "Ba 48%, O 25%, Nb 17%"}, {"frequency_cm-1": 140, "symmetry": "Bu (⊥ b)", "relative_intensity": 41, "raman_active": false, "kinetic_energy": "O 52%, Ba 38%"}, {"frequency_cm-1": 159, "symmetry": "Bg", "relative_intensity": null, "raman_active": true, "kinetic_energy": "O 71%, Nb 23%"}, {"frequency_cm-1": 161, "symmetry": "Au (∥ b)", "relative_intensity": 0, "raman_active": false, "kinetic_energy": "O 96%"}, {"frequency_cm-1": 170, "symmetry": "Ag", "relative_intensity": null, "raman_active": true, "kinetic_energy": "O 72%, Nb 20%"}, {"frequency_cm-1": 175, "symmetry": "Bg", "relative_intensity": null, "raman_active": true, "kinetic_energy": "O 96%"}, {"frequency_cm-1": 175, "symmetry": "Bu (⊥ b)", "relative_intensity": 16, "raman_active": false, "kinetic_energy": "O 69%, Cu 23%"}, {"frequency_cm-1": 183, "symmetry": "Au (∥ b)", "relative_intensity": 25, "raman_active": false, "kinetic_energy": "O 89%"}, {"frequency_cm-1": 200, "symmetry": "Bu (⊥ b)", "relative_intensity": 100, "raman_active": false, "kinetic_energy": "O 63%, Nb 31%", "motion": "stretches Nb–O"}, {"frequency_cm-1": 200, "symmetry": "Au (∥ b)", "relative_intensity": 33, "raman_active": false, "kinetic_energy": "Nb 43%, O 36%, Cu 16%"}, {"frequency_cm-1": 253, "symmetry": "Au (∥ b)", "relative_intensity": 0, "raman_active": false, "kinetic_energy": "O 99%"}, {"frequency_cm-1": 263, "symmetry": "Bu (⊥ b)", "relative_intensity": 5, "raman_active": false, "kinetic_energy": "O 92%"}, {"frequency_cm-1": 264, "symmetry": "Ag", "relative_intensity": null, "raman_active": true, "kinetic_energy": "Nb 69%, O 26%"}, {"frequency_cm-1": 268, "symmetry": "Bu (⊥ b)", "relative_intensity": 6, "raman_active": false, "kinetic_energy": "Cu 73%, Nb 17%"}, {"frequency_cm-1": 269, "symmetry": "Au (∥ b)", "relative_intensity": 17, "raman_active": false, "kinetic_energy": "O 92%"}, {"frequency_cm-1": 279, "symmetry": "Bg", "relative_intensity": null, "raman_active": true, "kinetic_energy": "O 62%, Nb 37%"}, {"frequency_cm-1": 292, "symmetry": "Ag", "relative_intensity": null, "raman_active": true, "kinetic_energy": "Nb 58%, O 41%"}, {"frequency_cm-1": 298, "symmetry": "Bu (⊥ b)", "relative_intensity": 69, "raman_active": false, "kinetic_energy": "Nb 48%, O 45%"}, {"frequency_cm-1": 366, "symmetry": "Ag", "relative_intensity": null, "raman_active": true, "kinetic_energy": "O 86%"}, {"frequency_cm-1": 373, "symmetry": "Bg", "relative_intensity": null, "raman_active": true, "kinetic_energy": "O 92%"}, {"frequency_cm-1": 398, "symmetry": "Bu (⊥ b)", "relative_intensity": 0, "raman_active": false, "kinetic_energy": "O 99%"}, {"frequency_cm-1": 402, "symmetry": "Au (∥ b)", "relative_intensity": 0, "raman_active": false, "kinetic_energy": "O 100%"}, {"frequency_cm-1": 423, "symmetry": "Bu (⊥ b)", "relative_intensity": 0, "raman_active": false, "kinetic_energy": "O 98%"}, {"frequency_cm-1": 424, "symmetry": "Ag", "relative_intensity": null, "raman_active": true, "kinetic_energy": "O 85%"}, {"frequency_cm-1": 466, "symmetry": "Bg", "relative_intensity": null, "raman_active": true, "kinetic_energy": "O 77%, Nb 23%", "motion": "stretches Nb–O"}, {"frequency_cm-1": 475, "symmetry": "Au (∥ b)", "relative_intensity": 12, "raman_active": false, "kinetic_energy": "O 99%", "motion": "stretches Nb–O"}, {"frequency_cm-1": 487, "symmetry": "Bu (⊥ b)", "relative_intensity": 17, "raman_active": false, "kinetic_energy": "O 99%", "motion": "stretches Nb–O"}, {"frequency_cm-1": 538, "symmetry": "Bu (⊥ b)", "relative_intensity": 64, "raman_active": false, "kinetic_energy": "O 96%", "motion": "stretches Nb–O"}, {"frequency_cm-1": 569, "symmetry": "Ag", "relative_intensity": null, "raman_active": true, "kinetic_energy": "O 92%", "motion": "stretches Nb–O and Cu–O"}, {"frequency_cm-1": 590, "symmetry": "Au (∥ b)", "relative_intensity": 37, "raman_active": false, "kinetic_energy": "O 91%", "motion": "stretches Nb–O and Cu–O"}, {"frequency_cm-1": 598, "symmetry": "Bu (⊥ b)", "relative_intensity": 37, "raman_active": false, "kinetic_energy": "O 94%", "motion": "stretches Nb–O and Cu–O"}, {"frequency_cm-1": 777, "symmetry": "Ag", "relative_intensity": null, "raman_active": true, "kinetic_energy": "O 94%", "motion": "stretches Nb–O and Cu–O"}, {"frequency_cm-1": 787, "symmetry": "Bu (⊥ b)", "relative_intensity": 0, "raman_active": false, "kinetic_energy": "O 99%", "motion": "stretches Nb–O"}]}, "structure": {"cell": {"a": 9.893, "b": 5.857, "c": 7.112, "beta": 92.64}, "sites": [["Ba", "2a", 0, 0, 0], ["Ba", "4i", 0.3359, 0, 0.3359], ["Cu", "2c", 0, 0, 0.5], ["Nb", "4i", 0.3295, 0, 0.8225], ["O", "2b", 0, 0.5, 0], ["O", "4e", 0.25, 0.25, 0], ["O", "4i", 0.1594, 0, 0.6723], ["O", "8j", 0.0937, 0.2628, 0.3227]], "relaxed_in": "r²SCAN", "starting_structure": "a calculated one from the Alexandria database"}, "ground_state": {"method": "r²SCAN", "program": "dft", "energy_above_hull_meV_per_atom": 0, "magnetic_order": "antiferromagnetic"}, "notes_on_the_results": {"notes": ["The Born charges, as means over directions and each element's atoms, are 2.78 for Ba, 2.71 for Cu, 7.16 for Nb and −2.82 for O. A line's dipole needn't follow from the mean Born charges, since their principal values run from −5.88 to −1.76 for O.", "The remaining notes are on the crystal's structure and ground state.", "The crystal's relaxation began in space group P-3m1 with 15 atoms in the primitive cell, and didn't keep that symmetry.", "Without a U, the gap in r²SCAN of a compound with moments on an open d shell can be several times too narrow."]}, "run_times": {"this_property": ["r²SCAN finite-difference Γ-point phonons with their ground state (30 atoms, 72 k-points, spin-polarised): 19 min on 16 vCPUs (Intel Xeon).", "r²SCAN single point with Berry-phase polarisation, 28 runs (30 atoms, 7×7×7 k-mesh, spin-polarised): 38 s to 9.4 min each on 16 vCPUs, summing to 1.8 h.", "HSE06 single point (30 atoms, 24 k-points, spin-polarised): 86 s on 16 vCPUs (Intel Xeon).", "HSE06 DFPT permittivity and Born charges with their ground state (30 atoms, 24 k-points, further k-points of its own for the field's response, spin-polarised): 16 min on 32 vCPUs (AMD EPYC).", "Together these used 44 vCPU-hours."]}}